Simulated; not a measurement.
{"formula": "Ca2Rh2Zn", "space_group": "Immm", "property": "electric field gradients and quadrupole couplings", "method": {"name": "r²SCAN", "program": "dft", "known_error": "In our tests on 74 crystals, 83 quadrupole couplings of various elements lay typically 10% from the measured ones, and within 25% four times in five, though small ones can be far off."}, "notes": ["The gradients are for atoms at rest. Vzz is the tensor's principal value of largest size. A coupling is the size of eQVzz/h, for the isotope's tabulated quadrupole moment Q (Stone, IAEA, INDC(NDS)-0833, 2021)."], "caution": "Some of these results are doubtful; see the notes after them.", "structure": {"cell": {"a": 4.08, "b": 5.67, "c": 8.664}, "sites": [["Ca", "4i", 0, 0, 0.2968], ["Rh", "4g", 0, 0.2649, 0], ["Zn", "2b", 0, 0.5, 0.5]], "relaxed_in": "r²SCAN", "starting_structure": "a calculated one from the Open Quantum Materials Database"}, "values": {"sites": {"Ca": {"Vzz_1e21_V_per_m2": -2.91, "asymmetry": 0.43, "isotope": "43Ca", "quadrupole_coupling_size_MHz": 2.87, "highest_NQR_line_MHz": 0.604}, "Rh": {"Vzz_1e21_V_per_m2": -8.56, "asymmetry": 0.48}, "Zn": {"Vzz_1e21_V_per_m2": 9.09, "asymmetry": 0.48, "Vzz_axis": "along c", "isotope": "67Zn", "quadrupole_coupling_size_MHz": 26.8, "highest_NQR_line_MHz": 7.72}}}, "ground_state": {"method": "r²SCAN", "program": "dft", "energy_above_hull_meV_per_atom": 0, "magnetic_order": "none"}, "notes_on_the_results": {"notes": ["At Ca and Rh, a coarser mesh of k-points may change the gradient by up to a quarter, or by 0.04 × 10²¹ V/m² where it is small."]}, "run_times": {"this_property": ["r²SCAN single point with electric field gradients (5 atoms, 4,000 k-points): 20 s on 16 vCPUs (AMD EPYC).", "r²SCAN single point with electric field gradients (5 atoms, 1,944 k-points): 24 s on 4 vCPUs (AMD EPYC).", "Together these used 6.9 vCPU-minutes."]}}